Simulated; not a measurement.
{"formula": "Sc4PdZnGa2", "space_group": "R-3m", "property": "plasma frequency and Fermi velocity", "method": {"name": "r²SCAN", "program": "The DFT code and BoltzTraP2 26.3.1", "known_error": "In our tests on 28 metals, its plasma frequencies missed the measured ones by 13% in the median and were mostly too high, most of all in the magnets Fe and FeSn, at 1.7 and 2.6 times the measured."}, "notes": ["BoltzTraP2 interpolated the bands from 144 irreducible k-points. The sums over the Fermi surface are at 300 K, without spin–orbit coupling. The plasma frequency is Drude's, unscreened. All electrons are taken to have one mean free path λ, which isn't calculated. Correlations that make electrons heavier are left out."], "structure": {"cell": {"a": 4.711, "c": 23.033}, "sites": [["Sc", "6c", 0, 0, 0.1237], ["Sc", "6c", 0, 0, 0.374], ["Pd", "3a", 0, 0, 0], ["Zn", "3b", 0, 0, 0.5], ["Ga", "6c", 0, 0, 0.2486]], "relaxed_in": "r²SCAN", "starting_structure": "a calculated one from the Alexandria database"}, "values": {"plasma_frequency_eV": 3.25, "rms_fermi_velocity_1e5_m_per_s": 4.13, "resistivity_times_mean_free_path_1e-16_ohm_m2": 20.3, "lowest_plasma_frequency_eV": 3.18, "highest_plasma_frequency_eV": 3.38, "resistivity_times_mean_free_path_along_best_axis_1e-16_ohm_m2": 19.0, "resistivity_times_mean_free_path_along_worst_axis_1e-16_ohm_m2": 21.1}, "ground_state": {"method": "r²SCAN", "program": "dft", "energy_above_hull_meV_per_atom": 9, "magnetic_order": "none"}, "notes_on_the_results": {"notes": ["The plasma frequency is 3.18 eV in the ab plane and 3.38 along c, with a root mean square of 3.25. On their own k-mesh, these sums have 0.44 states per eV and atom at the Fermi level.", "The resistivity times λ is 21.1 × 10⁻¹⁶ Ω m² in the ab plane and 19.0 along c, with a harmonic mean of 20.3."]}, "run_times": {"this_property": ["r²SCAN single point with band energies, 2 runs (8 atoms, 338 k-points): 14 s (bands at 58 k-points) and 20 s (bands at 144 k-points) on 4 vCPUs (AMD EPYC).", "r²SCAN single point with band energies (8 atoms, 338 k-points, bands at 320 k-points): 11 s on 16 vCPUs (AMD EPYC).", "BoltzTraP2, band interpolation and Boltzmann transport, 2 runs (8 atoms, 6 bands): 5 s (58 irreducible k-points) and 6 s (144 irreducible k-points) on 4 vCPUs (AMD EPYC).", "Together these used 5.9 vCPU-minutes."]}}